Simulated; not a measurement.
{"formula": "FeAl3Si2", "space_group": "I4cm", "property": "relaxed structure and formation energy", "method": {"name": "r²SCAN", "program": "dft", "known_error": "On alloys and other crystals with few anions or none in our tests, it missed measured formation enthalpies by 0.05 eV per atom and volumes by 1.5% on average. Its competing phases and elements may have used one too. Put on one zero, their energies agreed within 0.13 meV per atom in nine of ten, but about one magnetic run in fifty ended in another state."}, "notes": ["A learned potential took the relaxation's first steps, and DFT finished it. No distortion of lower symmetry was looked for, except any that an order of spins or orbitals brings, so the crystal may be unstable against one.", "The hull is built from a list of measured and predicted phases of these elements, in the same method. Most of those were relaxed by a learned potential and then loosely by DFT, which in a few left the potential's cell as it was.", "In our tests the cohesive energies of 22 transition metals missed by 0.4 eV per atom on average, and a compound carries its elements' errors in proportion.", "The states at the Fermi level are averaged over about 0.1 eV.", "A label such as Al1 counts that element's sites, in the structure's order.", "The formation energy is relative to ferromagnetic bcc Fe, fcc Al and diamond Si.", "The relaxed crystal is itself among the listed phases, one from the Materials Project.", "r²SCAN puts the magnetic metals Cr, Fe and Co too low in energy beside many of their compounds, so one that has been made can seem unstable, most of all where that element is among its competing phases. In our tests, the formation energies of CoSb, Co₂P, Zr₂Co, HfCo₂, FeGe, FeSi and Cr₃Si lay about 0.1 to 0.2 eV per atom above measured ones, but those of Pt's alloys with Cr or Fe (CrPt₃, FePt, FePt₃ and Fe₃Pt) lay about as far below."], "values": {"formation_energy_eV_per_atom": -0.126, "energy_above_hull_meV_per_atom": 38, "cohesive_energy_eV_per_atom": 4.26, "band_gap_eV": 0.0, "states_at_fermi_level_per_eV_per_atom": 0.19, "unenhanced_sommerfeld_coefficient_mJ_per_K2_per_mol_of_atoms": 0.44, "density_g_per_cm3": 3.74, "volume_Å3_per_atom": 14.29, "magnetic_order": "none", "dimensions_of_bonding": 3, "is_polar": true, "nearest_neighbours_Å": {"Fe–Al": 2.3, "Fe–Si": 2.49}, "neighbours": {"Fe": "6 Al (1 at 2.30, 1 at 2.43 and 4 at 2.48 Å) and 4 Si at 2.49 Å", "Al1": "2 Fe at 2.30 and 2.43 Å, 4 Al at 2.65 Å and 4 Si at 2.68 Å", "Al2": "2 Fe at 2.48 Å, 4 Si (1 at 2.56, 2 at 2.71 and 1 at 2.77 Å) and 7 Al (2 at 2.65, 1 at 2.76 and 4 at 3.19 Å)", "Si": "2 Fe at 2.49 Å, 1 Si at 2.49 Å and 6 Al at 2.56 to 2.77 Å"}, "lowest_mixture_of_other_formulas": [{"formula": "Fe3Al9Si", "space_group": "P6_3/mmc", "share_of_atoms": 0.722, "formation_energy_eV_per_atom": -0.227, "structure_is_by_analogy": true}, {"formula": "Si", "share_of_atoms": 0.278}], "energy_above_that_mixture_meV_per_atom": 38}, "structure": {"cell": {"a": 6.017, "c": 9.469}, "sites": [["Fe", "4a", 0, 0, 0], ["Al", "4a", 0, 0, 0.2431], ["Al", "8c", 0.1622, 0.6622, 0.3911], ["Si", "8c", 0.1463, 0.6463, 0.0992]], "relaxed_in": "r²SCAN", "before_relaxation": {"source": "a calculated one from the Alexandria database", "space_group": "I4cm", "cell": {"a": 6.056, "c": 9.545}, "sites": [["Fe", "4a", 0, 0, 0], ["Al", "4a", 0, 0, 0.2435], ["Al", "8c", 0.1613, 0.6613, 0.3907], ["Si", "8c", 0.1466, 0.6466, 0.0999]]}}, "notes_on_the_results": {"notes": ["Another structure of this formula, one from the Materials Project in space group Pbcn, lies 22 meV per atom below the crystal. That structure has a formation energy of −0.148 eV per atom and 14.2 Å³ per atom, and is listed with 24 atoms in its primitive cell. On its own mesh of k-points, that structure's gap is zero in r²SCAN. The Materials Project or the COD lists a sample in that space group.", "No lower state came from starting with parallel or opposed spins.", "It has no gap, as the valence and conduction bands overlap, by at least 0.27 eV."]}, "run_times": {"relaxation_and_ground_state": ["The learned potential PET-OMat, first guess at the structure, which DFT may not use (12 atoms): 11 s on 4 vCPUs (AMD EPYC).", "r²SCAN single point, 11 runs (12 atoms): from 8 s (6×6×6 k-mesh, light settings) to 28 s (200 k-points, spin-polarised, light settings) on 4 vCPUs (AMD EPYC), summing to 3.3 min.", "r²SCAN single point, 7 runs (24 atoms, spin-polarised, light settings): from 10 s (100 k-points) to 21 s (108 k-points) on 16 vCPUs (AMD EPYC), summing to 97 s.", "r²SCAN relaxation (12 atoms, 6×6×6 k-mesh, 6 steps): 10 s on 16 vCPUs (AMD EPYC).", "r²SCAN single point with band energies, 2 runs (12 atoms, 245 k-points): 9 s (bands at 145 k-points) and 19 s (bands at 425 k-points) on 16 vCPUs (AMD EPYC).", "r²SCAN single point with band energies, 2 runs (12 atoms, 245 k-points): 14 s (bands at 40 k-points) and 14 s (bands at 22 k-points) on 4 vCPUs (AMD EPYC).", "Together these used 52 vCPU-minutes."]}}